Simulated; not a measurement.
{"formula": "MgFeTi(PO4)3", "space_group": "R3c", "property": "refractive index and optical absorption", "method": {"name": "r²SCAN+U by independent particles, moved to HSE06's gap, without excitons, local fields, phonons or spin–orbit coupling", "program": "dft", "known_error": "We have no test on magnets, and in our tests on 54 other crystals with direct gaps over 1.2 eV, it missed the refractive index measured below the gap by 3% on average."}, "notes": ["In a magnet one shift for all transitions is crude, and those within an ion's own shell, which colour many such crystals, are missing.", "The onsets share the error of HSE06's gap. In our tests on 44 magnetic insulators of 3d metals, HSE06 missed the measured gap, mostly an edge of absorption, by 0.7 eV on average, and was usually too wide.", "The remaining notes are on the crystal's structure and ground state.", "In our tests on oxides, the gap in r²SCAN with a U missed measured ones by 0.5 eV on average, and was about as often too wide as too narrow.", "r²SCAN+U can choose the wrong magnetic order, or give one to a crystal that really has none."], "values": {"refractive_index_at_long_wavelengths": 1.78, "electronic_permittivity": 3.17, "refractive_index_at_589_nm": 1.82, "refractive_index_at_589_nm_by_polarisation": {"across c": 1.83, "along c": 1.82}, "birefringence_at_long_wavelengths": 0.003, "birefringence_at_589_nm": 0.009, "abbe_number": 25, "onset_of_direct_absorption_at_1_per_μm_eV": 4.33, "onset_above_band_gap_eV": 0.2, "onset_of_direct_absorption_at_10_per_μm_eV": 4.42, "direct_absorption_at_589_nm_per_μm": 0, "efficiency_of_an_ideal_solar_cell_0.5_μm_thick_by_direct_absorption_percent": 0.0}, "structure": {"cell": {"a": 8.553, "c": 20.486}, "sites": [["Mg", "6a", 0, 0, 0.0004], ["Fe", "6a", 0, 0, 0.1425], ["Ti", "6a", 0, 0, 0.3541], ["P", "18b", 0.0383, 0.3702, 0.4139], ["O", "18b", 0.0032, 0.1913, 0.8085], ["O", "18b", 0.0175, 0.1809, 0.4237], ["O", "18b", 0.1447, 0.463, 0.3535], ["O", "18b", 0.166, 0.4824, 0.7397]], "relaxed_in": "r²SCAN+U (U = 2.5 eV on Fe and 1.4 eV on Ti)", "starting_structure": "a calculated one from the Materials Project"}, "ground_state": {"method": "r²SCAN+U", "program": "dft", "energy_above_hull_meV_per_atom": 3, "magnetic_order": "antiferromagnetic"}, "notes_on_the_results": {"notes": ["Every transition is moved up by 1.16 eV, which makes the least direct gap 4.13 eV, as in HSE06. That is also its band gap.", "The transition across r²SCAN+U's least direct gap, at Γ, is forbidden or nearly so: its Kane energy 2|p|²/m is under 0.01 eV. No transition at that point up to 3.0 eV higher has a mean Kane energy of 1 eV.", "Some polarisation reaches 1 per μm at 4.31 eV, and at 4.40 eV all of them do, a spread of 0.09 eV. By axis, it is first reached at 4.31 eV across c and 4.40 eV along c.", "Up to 11 eV, the mean ε₂, smoothed, has peaks of 3.0 at 5.5 eV and 1.5 at 8.2 eV."]}, "run_times": {"this_property": ["HSE06 single point with band energies (36 atoms, 16 k-points, bands at 2 k-points, spin-polarised): 1.7 min on 16 vCPUs (AMD EPYC).", "r²SCAN+U single point with independent-particle optics, 2 runs (36 atoms, 108 k-points, spin-polarised): 92 s (1 k-point for the optics, 74 empty bands) and 90 min (118 empty bands) on 16 vCPUs (AMD EPYC).", "Together these used 25 vCPU-hours."]}}